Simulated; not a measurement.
{"formula": "Ag2HgSiSe2S2", "space_group": "C2", "property": "Pockels effect", "method": {"name": "r²SCAN perturbation theory for χ⁽²⁾, the Raman tensors, the Born charges and the vibrations at Γ, in a clamped cell at 0 K and at low optical frequency", "program": "The DFT code, with our own scripts for combining those by Veithen, Gonze and Ghosez's formula", "known_error": "In our tests on three crystals whose gaps in r²SCAN are under 1.5 eV, CdSe's r was 0.9 times the measured one, GaAs's 1.4 times, and CuCl's had the wrong sign."}, "notes": ["r is in Voigt's notation, with x along a, y along b and z normal to both. Symmetry gives the entries that aren't listed, and all change sign in the inverted crystal.", "Each largest value is over all polarisations of the light and directions of the field. The field's sense, which isn't given, is the one that makes r positive, and its parts' signs follow that.", "A field E changes the refractive index n by −n³rE/2.", "The electrons' and the ions' parts are given for the six largest entries only.", "The tests that give the known error had no compound of Hg.", "The values leave out spin–orbit coupling.", "The remaining notes are on the crystal's structure and ground state.", "r²SCAN puts Cu's and Ag's filled d levels too high, so such a compound's gap is typically 0.6 to 1.1 eV too narrow, and can close."], "structure": {"cell": {"a": 13.01, "b": 5.686, "c": 5.719, "beta": 115.34}, "sites": [["Ag", "4c", 0.2474, 0, 0.2932], ["Hg", "2a", 0, 0.567, 0], ["Si", "2b", 0, 0.0476, 0.5], ["Se", "4c", 0.1254, 0.8135, 0.8263], ["S", "4c", 0.1044, 0.2489, 0.3724]], "relaxed_in": "r²SCAN", "starting_structure": "a calculated one from the Open Quantum Materials Database"}, "values": {"largest_r_pm_per_V": 16.4, "largest_n3r_pm_per_V": 351, "largest_n3r_over_the_permittivity_along_the_field_pm_per_V": 24.7, "of_the_largest_r": {"light_polarised": "at θ = 42° from z and φ = 70° from x", "field": "at θ = 43° from z and φ = 73° from x", "electrons_part_pm_per_V": 6.47, "ions_part_pm_per_V": 9.9, "clamped_permittivity_along_the_field": 15.2, "vibrations_that_give_most": [{"frequency_cm-1": 23, "part_pm_per_V": 2.26, "kinetic_energy": "46% on Hg, 38% on Ag and 13% on Se"}, {"frequency_cm-1": 44, "part_pm_per_V": 2.14, "kinetic_energy": "58% on Hg, 17% on Ag and 14% on Se"}, {"frequency_cm-1": 24, "part_pm_per_V": 1.46, "kinetic_energy": "44% on Hg, 43% on Ag and 10% on Se"}]}, "of_the_largest_n3r_over_the_permittivity": {"light_polarised": "at θ = 43° from z and φ = 76° from x", "field": "at θ = 44° from z and φ = 39° from x", "refractive_index": 2.784, "r_pm_per_V": 15.0, "electrons_part_pm_per_V": 6.07, "ions_part_pm_per_V": 8.95, "clamped_permittivity_along_the_field": 13.1, "vibrations_that_give_most": [{"frequency_cm-1": 44, "part_pm_per_V": 2.82, "kinetic_energy": "58% on Hg, 17% on Ag and 14% on Se"}, {"frequency_cm-1": 23, "part_pm_per_V": 2.16, "kinetic_energy": "46% on Hg, 38% on Ag and 13% on Se"}]}, "r_pm_per_V": {"r43": 11.8, "r32": 11.7, "r22": 6.98, "r52": 4.33, "r41": 3.3, "r63": 3.3, "r12": 0.44, "r61": 0.33}, "electrons_parts_pm_per_V": {"r43": 3.99, "r32": 4.07, "r22": 3.83, "r52": 1.9, "r41": 1.65, "r63": 1.82}, "ions_parts_pm_per_V": {"r43": 7.81, "r32": 7.6, "r22": 3.15, "r52": 2.43, "r41": 1.65, "r63": 1.48}, "refractive_indices_for_light_polarised": {"at θ = 67° from z and φ = 0° from x": 2.69, "along b": 2.803, "at θ = 23° from z and φ = 180° from x": 2.81}}, "ground_state": {"method": "r²SCAN", "program": "dft", "energy_above_hull_meV_per_atom": 37, "magnetic_order": "none"}, "notes_on_the_results": {"notes": ["The electrons' response keeps r²SCAN's own gap, which is about 0.7 eV on its k-mesh, though a mesh can miss the band edges. The cell is clamped, as above its acoustic resonances, so the part that a piezoelectric strain adds is left out.", "The product n³r is largest for about the same light and field as r."]}, "run_times": {"this_property": ["r²SCAN DFPT Raman tensors and χ⁽²⁾ with their ground state (8 atoms, 4×4×4 k-mesh, 10×10×10 k-mesh for the density and further k-points of its own for the field's response): 26 min on 16 vCPUs (AMD EPYC).", "r²SCAN DFPT Γ-point phonons, permittivity and Born charges with their ground state (8 atoms, 128 k-points, 784-point k-mesh for the density and further k-points of its own for the field's response): 5.1 min on 16 vCPUs (AMD EPYC).", "Together these used 8.4 vCPU-hours."]}}